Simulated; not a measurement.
{"formula": "HoCrO4", "space_group": "I4_122", "property": "band gap", "method": {"name": "HSE06, without phonons or spin–orbit coupling", "program": "our DFT code", "known_error": "In our tests on 44 magnetic insulators of 3d metals, HSE06 missed the measured gap, mostly an edge of absorption, by 0.7 eV on average, and was usually too wide."}, "notes": ["The least direct gap is taken within one spin.", "HSE06's band edges were sought on its k-mesh, at points where the ground state's bands lie at or near their edges, and where its own levels pointed to a narrower gap. So a place that symmetry doesn't fix is usually taken from those bands, and is only rough.", "Real 4f levels can lie within the gap, and absorb light below it.", "HSE06 can hold up moments and open a false gap in a compound that is really a metal, as many with one d electron or a mixed valence are.", "Coordinates of k are in the reciprocal axes of the conventional cell.", "The remaining notes are on the crystal's structure and ground state.", "Ho is calculated as trivalent, with its 4f electrons held in the core, so their moment and levels are left out. Its PAW file is pslibrary's, regenerated with an added f projector that was set by agreement with VASP.", "r²SCAN+U can choose the wrong magnetic order, or give one to a crystal that really has none.", "With a U, an order of the d orbitals can distort a crystal far more than it really does."], "structure": {"cell": {"a": 7.074, "c": 6.211}, "sites": [["Ho", "4a", 0, 0, 0], ["Cr", "4b", 0, 0, 0.5], ["O", "16g", 0.0049, 0.6835, 0.925]], "relaxed_in": "r²SCAN+U (U = 1 eV on Cr)", "starting_structure": "a measured one from the Crystallography Open Database"}, "values": {"band_gap_eV": 1.96, "gap_type": "indirect", "valence_top_at": "near k = (0.5, 0.5, 0.43)", "conduction_bottom_at": "Γ", "least_direct_gap_eV": 2.33, "least_direct_gap_at": "near k = (0.22, 0.22, 0)", "sizes_of_the_largest_moments_within_atomic_spheres_μB": {"Cr": 0.79}}, "ground_state": {"method": "r²SCAN+U", "program": "our DFT code", "energy_above_hull_meV_per_atom": 0, "band_gap_eV": 0.38, "magnetic_order_without_4f_moments": "ferromagnetic"}, "notes_on_the_results": {"notes": ["Both edges belong to the majority spin.", "The remaining notes are on the crystal's structure and ground state.", "The crystal's structure is within 0.1 Å of space group I4_1/amd.", "The crystal's relaxation began in space group I4_1/amd with 12 atoms in the primitive cell, and didn't keep that symmetry."]}, "run_times": {"this_property": ["Our DFT code, HSE06 single point with band energies (12 atoms, 45 k-points, bands at 8 k-points, spin-polarised): 11 min on 16 vCPUs (AMD EPYC)."]}}